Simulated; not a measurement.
{"formula": "Zn6VO4(PO4)3", "space_group": "P1", "property": "electric field gradients and quadrupole couplings", "method": {"name": "r²SCAN", "program": "dft", "known_error": "In our tests on 74 crystals, 83 quadrupole couplings of various elements lay typically 10% from the measured ones, and within 25% four times in five, though small ones can be far off."}, "notes": ["The gradients are for atoms at rest. Vzz is the tensor's principal value of largest size. A coupling is the size of eQVzz/h, for the isotope's tabulated quadrupole moment Q (Stone, IAEA, INDC(NDS)-0833, 2021). A site's number counts its element's sites in the structure's order.", "The remaining notes are on the crystal's structure and ground state.", "In our tests on thirteen oxides of pentavalent V, the gap in r²SCAN was from 13% narrower than the measured one to 30% wider, and more often wider."], "caution": "Some of these results are doubtful; see the notes after them.", "structure": {"cell": {"a": 5.323, "b": 8.305, "c": 8.361, "alpha": 74.06, "beta": 71.95, "gamma": 89.96}, "sites": [["Zn", "1a", 0, 0, 0], ["Zn", "1a", 0.0181, 0.466, 0.6331], ["Zn", "1a", 0.3714, 0.9214, 0.2596], ["Zn", "1a", 0.5797, 0.5081, 0.9887], ["Zn", "1a", 0.9057, 0.9586, 0.627], ["Zn", "1a", 0.9702, 0.4393, 0.2464], ["V", "1a", 0.3995, 0.2421, 0.39], ["P", "1a", 0.1358, 0.6871, 0.8657], ["P", "1a", 0.5656, 0.1793, 0.8752], ["P", "1a", 0.8088, 0.7451, 0.3808], ["O", "1a", 0.0413, 0.8613, 0.2231], ["O", "1a", 0.0338, 0.8656, 0.8357], ["O", "1a", 0.1657, 0.6335, 0.7027], ["O", "1a", 0.2455, 0.0415, 0.4345], ["O", "1a", 0.2663, 0.3151, 0.5611], ["O", "1a", 0.2661, 0.1815, 0.9314], ["O", "1a", 0.3289, 0.3766, 0.2096], ["O", "1a", 0.3839, 0.6917, 0.9183], ["O", "1a", 0.5739, 0.7372, 0.3154], ["O", "1a", 0.6366, 0.0666, 0.0383], ["O", "1a", 0.6896, 0.1185, 0.7163], ["O", "1a", 0.6938, 0.3622, 0.8342], ["O", "1a", 0.7308, 0.2409, 0.3341], ["O", "1a", 0.7538, 0.8056, 0.5417], ["O", "1a", 0.9083, 0.5656, 0.4214], ["O", "1a", 0.9125, 0.5653, 0.0258]], "relaxed_in": "r²SCAN", "starting_structure": "a calculated one from the Materials Project"}, "values": {"sites": {"Zn1": {"Vzz_1e21_V_per_m2": -3.9, "asymmetry": 0.37, "isotope": "67Zn", "quadrupole_coupling_size_MHz": 11.5, "highest_NQR_line_MHz": 3.37}, "Zn2": {"Vzz_1e21_V_per_m2": -3.04, "asymmetry": 0.82, "isotope": "67Zn", "quadrupole_coupling_size_MHz": 8.96, "highest_NQR_line_MHz": 2.44}, "Zn3": {"Vzz_1e21_V_per_m2": -4.43, "asymmetry": 0.46, "isotope": "67Zn", "quadrupole_coupling_size_MHz": 13.1, "highest_NQR_line_MHz": 3.78}, "Zn4": {"Vzz_1e21_V_per_m2": -3.56, "asymmetry": 0.13, "isotope": "67Zn", "quadrupole_coupling_size_MHz": 10.5, "highest_NQR_line_MHz": 3.14}, "Zn5": {"Vzz_1e21_V_per_m2": -5.12, "asymmetry": 0.96, "isotope": "67Zn", "quadrupole_coupling_size_MHz": 15.1, "highest_NQR_line_MHz": 4.02}, "Zn6": {"Vzz_1e21_V_per_m2": -1.89, "asymmetry": 0.58, "isotope": "67Zn", "quadrupole_coupling_size_MHz": 5.58, "highest_NQR_line_MHz": 1.58}, "V": {"Vzz_1e21_V_per_m2": 3.0, "asymmetry": 0.8, "Vzz_axis": "towards a neighbouring O", "isotope": "51V", "quadrupole_coupling_size_MHz": 3.77, "highest_NQR_line_MHz": 0.753}, "P1": {"Vzz_1e21_V_per_m2": -2.85, "asymmetry": 0.89}, "P2": {"Vzz_1e21_V_per_m2": -2.96, "asymmetry": 0.69}, "P3": {"Vzz_1e21_V_per_m2": -2.97, "asymmetry": 0.81}, "O1": {"Vzz_1e21_V_per_m2": -9.01, "asymmetry": 0.98, "isotope": "17O", "quadrupole_coupling_size_MHz": 5.58, "highest_NQR_line_MHz": 1.48}, "O2": {"Vzz_1e21_V_per_m2": -8.76, "asymmetry": 1.0, "isotope": "17O", "quadrupole_coupling_size_MHz": 5.42, "highest_NQR_line_MHz": 1.43}, "O3": {"Vzz_1e21_V_per_m2": 10.2, "asymmetry": 0.16, "isotope": "17O", "quadrupole_coupling_size_MHz": 6.29, "highest_NQR_line_MHz": 1.88}, "O4": {"Vzz_1e21_V_per_m2": -4.57, "asymmetry": 0.23, "isotope": "17O", "quadrupole_coupling_size_MHz": 2.83, "highest_NQR_line_MHz": 0.84}, "O5": {"Vzz_1e21_V_per_m2": 3.96, "asymmetry": 0.6, "isotope": "17O", "quadrupole_coupling_size_MHz": 2.45, "highest_NQR_line_MHz": 0.692}, "O6": {"Vzz_1e21_V_per_m2": 9.79, "asymmetry": 0.47, "isotope": "17O", "quadrupole_coupling_size_MHz": 6.06, "highest_NQR_line_MHz": 1.75}, "O7": {"Vzz_1e21_V_per_m2": -4.9, "asymmetry": 0.04, "isotope": "17O", "quadrupole_coupling_size_MHz": 3.03, "highest_NQR_line_MHz": 0.909}, "O8": {"Vzz_1e21_V_per_m2": 9.66, "asymmetry": 0.46, "isotope": "17O", "quadrupole_coupling_size_MHz": 5.98, "highest_NQR_line_MHz": 1.73}, "O9": {"Vzz_1e21_V_per_m2": 9.32, "asymmetry": 0.54, "isotope": "17O", "quadrupole_coupling_size_MHz": 5.77, "highest_NQR_line_MHz": 1.65}, "O10": {"Vzz_1e21_V_per_m2": -8.91, "asymmetry": 0.98, "isotope": "17O", "quadrupole_coupling_size_MHz": 5.51, "highest_NQR_line_MHz": 1.46}, "O11": {"Vzz_1e21_V_per_m2": 10.6, "asymmetry": 0.07, "isotope": "17O", "quadrupole_coupling_size_MHz": 6.59, "highest_NQR_line_MHz": 1.97}, "O12": {"Vzz_1e21_V_per_m2": 9.46, "asymmetry": 0.89, "isotope": "17O", "quadrupole_coupling_size_MHz": 5.86, "highest_NQR_line_MHz": 1.58}, "O13": {"Vzz_1e21_V_per_m2": 3.88, "asymmetry": 0.85, "isotope": "17O", "quadrupole_coupling_size_MHz": 2.4, "highest_NQR_line_MHz": 0.65}, "O14": {"Vzz_1e21_V_per_m2": 10.4, "asymmetry": 0.13, "isotope": "17O", "quadrupole_coupling_size_MHz": 6.41, "highest_NQR_line_MHz": 1.92}, "O15": {"Vzz_1e21_V_per_m2": -8.99, "asymmetry": 0.99, "isotope": "17O", "quadrupole_coupling_size_MHz": 5.56, "highest_NQR_line_MHz": 1.48}, "O16": {"Vzz_1e21_V_per_m2": -9.36, "asymmetry": 0.87, "isotope": "17O", "quadrupole_coupling_size_MHz": 5.79, "highest_NQR_line_MHz": 1.56}}}, "ground_state": {"method": "r²SCAN", "program": "dft", "energy_above_hull_meV_per_atom": 5, "magnetic_order": "none"}, "notes_on_the_results": {"notes": ["By Löwdin's projections, V's d orbitals hold 3.26 electrons, and dxy + dx²−y² − (dxz + dyz)/2 − dz² is +0.11, with z along the axis of Vzz. These counts move charge from anions to cations, so they compare only between sites with like neighbours, and to about 0.03 electron. A positive imbalance makes Vzz more positive, but uneven p orbitals, which aren't counted, often outweigh it.", "Where the asymmetry is near 1, Vzz's sign and axis say little."]}, "run_times": {"this_property": ["r²SCAN single point with electric field gradients (26 atoms, 128 k-points): 34 s on 16 vCPUs (AMD EPYC).", "r²SCAN single point (26 atoms, 128 k-points): 52 s on 16 vCPUs (AMD EPYC).", "Together these used 23 vCPU-minutes."]}}